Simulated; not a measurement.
{"material": "monolayer WS₂ on Y(0001)", "family": "contacts to monolayer semiconductors", "design": {"channel": "WS2", "contact": "Y", "face": null}, "system": "monolayer WS₂ on Y(0001)", "channel": "WS₂", "contact": "Y", "contact_structure": "hcp", "contact_face": "(0001)", "method": "One unstrained sheet on a slab of the contact, relaxed in r²SCAN+rVV10 by our DFT code, with 0.1 eV of Gaussian smearing, from a structure that the learned potential PET-MAD had chosen and relaxed. The free sheet's HSE06 band edges, with spin–orbit shifts from r²SCAN in VASP, are placed by the electrostatic potential at the sheet's innermost atoms. The values are the cells' weighted mean.", "check_against_measurements": {"summary": "Against published spectra of 18 monolayers on clean conductors (such as those of Bruix et al.), hole barriers were 0.20 eV off (root mean square, and 0.64 at worst), and the change from one channel to another 0.13 eV off, while three monolayer transistors' electron barriers (Xing et al. and Liu et al.) were 0.16 to 0.63 eV under the calculated ones. The change from one contact to another is much less sure: in those spectra it was 0.23 eV off, no better than predicting no change (0.20), and in devices, mostly of thicker flakes that were calculated as one sheet, it was 0.34 eV off against 0.42, a gain that rests on one laboratory's series, with only 5 of 14 large calculated changes measured at half their size or more. One more measured contact gave no result, as its relaxation didn't settle. A later comparison, with one spectrum each of MoSSe, WSSe, PtTe₂, phosphorene, arsenene and PbI₂ (such as that of Sakano et al.), was worse: their hole barriers were 0.38 eV off (0.73 for phosphorene), and a change of channel 0.41 eV, against 0.73 for predicting none. Beyond those, only the dichalcogenides of Mo and W, PtSe₂, InSe and GaSe were compared. The other properties, the metallic compounds and most of the other contacts weren't.", "properties": {"electron barrier": {"bar": "missed, with an error of 0.23 eV in a change of contact in spectra, against 0.20 for predicting no change, though it met the bar in devices and, over all the spectra, for a change of channel", "least_change_taken_as_resolved": "0.45 eV"}, "hole barrier": {"bar": "missed, with an error of 0.23 eV in a change of contact in spectra, against 0.20 for predicting no change, though it met the bar in devices and, over all the spectra, for a change of channel", "least_change_taken_as_resolved": "0.45 eV"}}, "failed": {"a barrier's change between two contacts, against spectra": "an error in a change of 0.23 eV, against a bar of 0.40 and 0.20 for predicting no change, though it beat that against devices"}}, "limits": "This is an ideal, clean and static contact to an undoped sheet, unlike a metal that is evaporated straight onto one. The free sheet's edges are moved rigidly, which leaves out the contact's screening of the gap and the mixing of their states. Barriers read from transistors can be far lower. Only pure Fe, Co and Ni have spin, and no charge density wave is looked for, though a contact's free top layer can relax into one. The sheet can shift one thin slab's work function by up to about 0.3 eV.", "caution": "Some of these results are doubtful; see the notes after them.", "definitions": "The electron barrier is the sheet's conduction edge less the Fermi level, and the hole barrier the Fermi level less its valence edge. The spacing is between the two facing planes of atoms. The work of separation parts the two without letting either relax.", "free_sheet": {"structure": "2H", "lattice_A": [3.17, 3.17], "ionisation_energy_eV": 5.89, "electron_affinity_eV": 3.823}, "values": {"electron_barrier_eV": 0.521, "hole_barrier_eV": 1.545, "work_function_of_slab_underside_eV": 3.34, "vacuum_level_change_on_adding_sheet_eV": 1.027, "rigid_work_of_separation_J_per_m2": 1.586, "spacing_between_outer_planes_A": 2.358}, "cells": [{"contact_thickness": "4 planes", "contact_strains": [-0.0024, -0.0024], "area_A2": 34.8, "weight": 0.5, "values": {"electron_barrier_eV": 0.521, "hole_barrier_eV": 1.546, "work_function_of_slab_underside_eV": 3.337, "vacuum_level_change_on_adding_sheet_eV": 1.029, "rigid_work_of_separation_J_per_m2": 1.578, "spacing_between_outer_planes_A": 2.359}, "largest_force_eV_per_A": 0.008, "structure_from_learned_potential": {"cell_A": [[6.339, 0.0, 0.0], [-3.17, 5.49, 0.0], [0.0, 0.0, 28.005]], "symbols": ["W", "S", "S", "W", "S", "S", "W", "S", "S", "W", "S", "S", "Y", "Y", "Y", "Y", "Y", "Y", "Y", "Y", "Y", "Y", "Y", "Y"], "positions_A": [[1.592, 4.57, 19.433], [1.581, 6.412, 20.979], [1.625, 6.384, 17.805], [0.009, 7.319, 19.383], [0.012, 9.134, 20.98], [0.012, 9.186, 17.803], [4.77, 4.572, 19.433], [4.778, 6.413, 20.98], [4.729, 6.387, 17.804], [3.178, 7.326, 19.433], [3.181, 9.15, 21.005], [3.179, 9.149, 17.881], [0.002, -0.0, 15.46], [3.172, 1.83, 15.626], [0.004, 3.661, 15.17], [5.283, 1.83, 12.623], [2.113, 3.66, 12.623], [-1.056, 5.49, 12.623], [0.0, 0.0, 9.74], [3.17, 1.83, 9.74], [0.0, 3.66, 9.74], [5.283, 1.83, 7.0], [2.113, 3.66, 7.0], [-1.056, 5.49, 7.0]]}, "structure_after_dft": {"cell_A": [[6.339, 0.0, 0.0], [-3.17, 5.49, 0.0], [0.0, 0.0, 28.005]], "symbols": ["W", "S", "S", "W", "S", "S", "W", "S", "S", "W", "S", "S", "Y", "Y", "Y", "Y", "Y", "Y", "Y", "Y", "Y", "Y", "Y", "Y"], "positions_A": [[1.566, 4.568, 19.477], [1.569, 6.424, 20.994], [1.638, 6.384, 17.789], [0.006, 7.322, 19.389], [0.004, 9.123, 20.994], [0.004, 9.204, 17.789], [4.782, 4.559, 19.477], [4.787, 6.418, 20.994], [4.717, 6.378, 17.789], [3.182, 7.349, 19.477], [3.176, 9.152, 21.053], [3.177, 9.152, 17.909], [0.003, 0.001, 15.491], [3.174, 1.831, 15.705], [0.002, 3.66, 15.185], [5.283, 1.83, 12.603], [2.113, 3.66, 12.603], [-1.056, 5.49, 12.603], [0.0, 0.0, 9.75], [3.17, 1.83, 9.75], [0.0, 3.66, 9.75], [5.283, 1.83, 6.954], [2.113, 3.66, 6.954], [-1.056, 5.49, 6.954]]}}, {"contact_thickness": "5 planes", "contact_strains": [-0.0024, -0.0024], "area_A2": 34.8, "weight": 0.5, "values": {"electron_barrier_eV": 0.522, "hole_barrier_eV": 1.545, "work_function_of_slab_underside_eV": 3.342, "vacuum_level_change_on_adding_sheet_eV": 1.026, "rigid_work_of_separation_J_per_m2": 1.595, "spacing_between_outer_planes_A": 2.357}, "largest_force_eV_per_A": 0.009, "structure_from_learned_potential": {"cell_A": [[6.339, 0.0, 0.0], [-3.17, 5.49, 0.0], [0.0, 0.0, 30.862]], "symbols": ["W", "S", "S", "W", "S", "S", "W", "S", "S", "W", "S", "S", "Y", "Y", "Y", "Y", "Y", "Y", "Y", "Y", "Y", "Y", "Y", "Y", "Y", "Y", "Y"], "positions_A": [[0.006, -0.002, 22.24], [0.009, 1.813, 23.837], [0.01, 1.866, 20.66], [-1.58, 2.739, 22.29], [-1.591, 4.581, 23.836], [-1.547, 4.553, 20.662], [3.176, 0.004, 22.29], [3.178, 1.829, 23.862], [3.177, 1.828, 20.738], [1.598, 2.742, 22.29], [1.605, 4.582, 23.837], [1.557, 4.556, 20.661], [0.001, 0.0, 18.484], [3.173, 1.832, 18.028], [0.001, 3.66, 18.317], [5.283, 1.83, 15.481], [2.113, 3.66, 15.481], [-1.056, 5.49, 15.481], [0.0, 0.0, 12.602], [3.17, 1.83, 12.602], [0.0, 3.66, 12.602], [5.283, 1.83, 9.738], [2.113, 3.66, 9.738], [-1.056, 5.49, 9.738], [0.0, 0.0, 7.0], [3.17, 1.83, 7.0], [0.0, 3.66, 7.0]]}, "structure_after_dft": {"cell_A": [[6.339, 0.0, 0.0], [-3.17, 5.49, 0.0], [0.0, 0.0, 30.862]], "symbols": ["W", "S", "S", "W", "S", "S", "W", "S", "S", "W", "S", "S", "Y", "Y", "Y", "Y", "Y", "Y", "Y", "Y", "Y", "Y", "Y", "Y", "Y", "Y", "Y"], "positions_A": [[0.005, 0.002, 22.236], [0.003, 1.803, 23.841], [0.003, 1.884, 20.635], [-1.605, 2.736, 22.323], [-1.603, 4.593, 23.84], [-1.533, 4.552, 20.635], [3.179, 0.03, 22.323], [3.175, 1.832, 23.9], [3.175, 1.832, 20.755], [1.612, 2.729, 22.323], [1.616, 4.588, 23.84], [1.545, 4.548, 20.636], [0.004, 0.001, 18.554], [3.171, 1.83, 18.031], [0.002, 3.661, 18.339], [5.283, 1.83, 15.455], [2.113, 3.66, 15.455], [-1.056, 5.49, 15.455], [0.0, 0.0, 12.616], [3.17, 1.83, 12.616], [0.0, 3.66, 12.616], [5.283, 1.83, 9.758], [2.113, 3.66, 9.758], [-1.056, 5.49, 9.758], [0.0, 0.0, 6.972], [3.17, 1.83, 6.972], [0.0, 3.66, 6.972]]}}], "notes_on_the_results": {"notes": ["the sheet is chemically bound, by over 1 J/m², so mixed states may lie in its gap, and the barriers only say where the free sheet's edges would lie"]}, "run_times": ["starting structure from the learned potential PET-MAD, 2 runs (24 to 27 atoms): 20 to 21 s each on 16 vCPUs (AMD EPYC).", "r²SCAN+rVV10 relaxation in our DFT code, 2 runs (24 to 27 atoms): 98 to 105 s each on 16 vCPUs (AMD EPYC).", "r²SCAN+rVV10 single point in our DFT code, 2 runs (24 to 27 atoms): 61 to 107 s each on 16 vCPUs (AMD EPYC, Intel Xeon).", "r²SCAN+rVV10 single points on the whole and its two parts in our DFT code, 2 runs (24 to 27 atoms): 79 s each on 16 vCPUs (AMD EPYC, Intel Xeon)."]}